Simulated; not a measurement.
{"formula": "Cu2BeSnTe4", "space_group": "I-4", "property": "Seebeck coefficient against doping and temperature", "of": {"carriers": "electrons"}, "method": {"name": "Boltzmann equation at a constant relaxation time, on HSE06's bands with spin–orbit coupling, as our own script fitted them to its levels and r²SCAN's", "program": "The DFT code and BoltzTraP2 26.3.1", "known_error": "In our tests on five undoped semimetals at 300 K, it had the wrong sign in two, and missed the measured coefficients by 8 to 79 μV/K, while it gave another, Fe₂VAl, a false gap of about 1 eV. In later tests with the DFT code on ScAs and WSi₂, whose bands overlap by over 1 eV, it had the right signs, and missed their small coefficients by up to 7 μV/K. In our tests on 16 doped crystals with gaps under 1 eV in r²SCAN, it missed 66 measured coefficients by 20 μV/K in the median, and nine in ten by under 70."}, "notes": ["BoltzTraP2 interpolated the bands from 269 k-points that symmetry leaves distinct, and misses further points near the edges by about 1 meV.", "Each mass is that of one parabolic band with as many electrons and the same conductivity or Seebeck coefficient. Those are of the electrons alone, and count the undoped crystal's own among them.", "The values without an axis are for grains of all orientations side by side.", "While one sign of carrier conducts, the coefficient depends on how the relaxation time changes with energy, and not on its length. The second set of values has scattering in proportion to the density of states, which in doped crystals missed measurements by more, nearly always falling short, and sometimes had the wrong sign.", "The highest power factor is sought among the dopings of 10¹⁷ to 10²¹ per cm³ that give the coefficient the carriers' own sign, and leave the Fermi level within 0.5 eV of the gap.", "Doping only moves the Fermi level in the static crystal's bands, which is crude at 10²¹ per cm³. Phonon drag and polarons are left out, and whether the crystal can be so doped or so heated isn't calculated.", "The remaining notes are on the crystal's structure and ground state.", "The ground state's two gaps alone don't show whether spin–orbit coupling has inverted the bands.", "r²SCAN+rVV10 puts Cu's and Ag's filled d levels too high, so such a compound's gap is typically 0.6 to 1.1 eV too narrow, and can close.", "With spin–orbit coupling a gap in r²SCAN+rVV10 is usually too narrow, unless the bands are inverted, so it needn't be nearer the real one than the gap without."], "caution": "Some of these results are doubtful; see the notes after them.", "structure": {"cell": {"a": 5.992, "c": 11.874}, "sites": [["Cu", "2a", 0, 0, 0], ["Cu", "2c", 0, 0.5, 0.25], ["Be", "2b", 0, 0, 0.5], ["Sn", "2d", 0, 0.5, 0.75], ["Te", "8g", 0.2251, 0.259, 0.3866]], "relaxed_in": "r²SCAN+rVV10", "starting_structure": "a calculated one, made by putting other elements into a structure from the Materials Project or the Crystallography Open Database and relaxing it with the learned potential PET-OMat"}, "values": {"net_doping_per_cm3": [1e+18, 1e+19, 1e+20, 1e+21], "seebeck_coefficient_microvolt_per_K": {"300 K": [-421, -232, -86, -27], "600 K": [-510, -329, -155, -57], "900 K": [-176, -369, -209, -82]}, "seebeck_coefficient_with_scattering_by_density_of_states_microvolt_per_K": {"300 K": [-344, -164, -44, 19], "600 K": [-433, -256, -89, 17], "900 K": [-119, -289, -130, 1]}, "seebeck_coefficient_by_axis_microvolt_per_K": {"a": {"300 K": [-422, -233, -87, -33], "600 K": [-514, -333, -159, -65], "900 K": [-198, -377, -217, -91]}, "c": {"300 K": [-418, -229, -82, -7], "600 K": [-502, -322, -144, -27], "900 K": [-125, -349, -190, -50]}}, "conductivity_over_relaxation_time_1e18_per_ohm_m_s": {"300 K": [0.096, 0.93, 8.0, 44], "600 K": [0.083, 0.8, 7.2, 42], "900 K": [0.22, 0.71, 6.2, 39]}, "conductivity_over_relaxation_time_by_axis_1e18_per_ohm_m_s": {"a": {"300 K": [0.099, 0.97, 8.4, 52], "600 K": [0.087, 0.84, 7.7, 49], "900 K": [0.23, 0.76, 6.7, 46]}, "c": {"300 K": [0.09, 0.87, 7.3, 29], "600 K": [0.075, 0.73, 6.3, 27], "900 K": [0.2, 0.61, 5.2, 24]}}, "undoped_seebeck_coefficient_microvolt_per_K": {"300 K": -175, "600 K": -93, "900 K": -45}, "undoped_seebeck_coefficient_with_scattering_by_density_of_states_microvolt_per_K": {"300 K": 148, "600 K": -12, "900 K": -11}, "undoped_seebeck_coefficient_by_axis_microvolt_per_K": {"a": {"300 K": -167, "600 K": -112, "900 K": -69}, "c": {"300 K": -193, "600 K": -54, "900 K": 8}}, "undoped_conductivity_over_relaxation_time_1e18_per_ohm_m_s": {"300 K": 1.9e-05, "600 K": 0.016, "900 K": 0.2}, "undoped_conductivity_over_relaxation_time_by_axis_1e18_per_ohm_m_s": {"a": {"300 K": 2e-05, "600 K": 0.017, "900 K": 0.21}, "c": {"300 K": 1.8e-05, "600 K": 0.015, "900 K": 0.19}}, "undoped_carriers_of_each_sign_per_cm3": {"300 K": 110000000000000.0, "600 K": 1.1e+17, "900 K": 1.6e+18}, "fermi_level_above_the_conduction_band_bottom_eV": {"300 K": [-0.06, 0.01, 0.12, 0.39], "600 K": [-0.18, -0.06, 0.09, 0.37], "900 K": [-0.27, -0.15, 0.05, 0.34]}, "conductivity_mass_in_electron_masses": {"300 K": [0.29, 0.3, 0.35, 0.64], "600 K": [0.35, 0.35, 0.39, 0.68], "900 K": [0.41, 0.42, 0.45, 0.73]}, "seebeck_mass_in_electron_masses": {"300 K": [0.57, 0.58, 0.65, 0.92], "600 K": [0.64, 0.64, 0.69, 0.96], "900 K": [0.71, 0.71, 0.75, 0.96]}, "highest_power_factor_over_relaxation_time_1e10_W_per_m_K2_s": {"300 K": 6.4, "600 K": 17, "900 K": 31}, "doping_at_that_power_factor_per_cm3": {"300 K": 4e+19, "600 K": 1e+20, "900 K": 3e+20}, "seebeck_coefficient_at_that_power_factor_microvolt_per_K": {"300 K": -133, "600 K": -133, "900 K": -140}, "gap_of_these_bands_eV": 0.57}, "ground_state": {"method": "r²SCAN+rVV10", "program": "dft", "energy_above_hull_meV_per_atom": 15, "magnetic_order": "none"}, "notes_on_the_results": {"notes": ["The bands are r²SCAN's, corrected by a fit to HSE06's own levels at 37 k-points. Near the edges the fit misses a point that is left out of it by about 4 meV, on average.", "The bands have a gap of 0.57 eV, against a gap of 0.10 eV in r²SCAN with spin–orbit coupling. HSE06 was made self-consistent on a thin k-mesh, which can widen a narrow gap by about 0.05 eV.", "Within 0.3 eV of their bottom, the conduction bands have minima at the zone-boundary point k = (0.5, 0.5, 0) (2 valleys), at the zone-boundary point k = (0, 0, 1) (one valley, 0.02 eV higher) and at Γ (one valley, 0.21 eV higher). Here k is in the reciprocal axes of the conventional cell. Valleys with a barrier of under 15 meV between them count as one.", "The undoped crystal's own electrons and holes change the coefficient by 10 μV/K or more up to 10¹⁸ per cm³ at 600 K and up to 10¹⁹ at 900 K, and the second set's often at heavier doping and lower temperature too. Those values hang on the gap, and on giving electrons and holes the same relaxation time.", "The undoped values hang on the gap, and the coefficient above all on the assumption that electrons and holes have the same relaxation time. At 300 K the two sets disagree even in its sign, so the bands alone don't settle it. At 300 K they hold only for a perfect crystal, since a real one's defects can outnumber so few carriers. At 300 K the coefficient can be tens of μV/K off, since the sums count no state over 18 kT from the Fermi level."]}, "run_times": {"this_property": ["r²SCAN single point, 2 runs (8 atoms): 9 s (4×4×4 k-mesh) and 19 s (200 k-points) on 4 vCPUs (AMD EPYC).", "r²SCAN single point with band energies, 2 runs (8 atoms, 128 k-points): 17 s (bands at 8 k-points) and 34 s (bands at 97 k-points) on 4 vCPUs (AMD EPYC).", "r²SCAN+SOC single point with band energies, 7 runs (8 atoms, 5×5×5 k-mesh): from 17 s (bands at 5 k-points) to 37 s (bands at 110 k-points) on 16 vCPUs (AMD EPYC), summing to 3.1 min.", "Gaussian-process model of a hybrid's correction to the bands, 3 runs: 2 s each on 4 vCPUs (AMD EPYC), summing to 6 s.", "HSE06+SOC single point with band energies, 2 runs (8 atoms, 16 k-points, light settings): 3.8 min (bands at 14 k-points) and 5.2 min (bands at 18 k-points) on 16 vCPUs (AMD EPYC).", "BoltzTraP2, band interpolation and Boltzmann transport (8 atoms, 8 bands, 269 irreducible k-points): 15 s on 4 vCPUs (AMD EPYC).", "BoltzTraP2, band interpolation and search for valleys (8 atoms, 8 bands, 269 irreducible k-points): 15 s on 4 vCPUs (AMD EPYC).", "Together these used 3.4 vCPU-hours."]}}